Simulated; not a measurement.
{"formula": "ScNiRuZn", "space_group": "Pmmm", "property": "orbital make-up of the electronic states", "method": {"name": "r²SCAN, with Löwdin's projections of the states", "program": "our DFT code", "known_error": "In our tests on 61 crystals, our DFT code and VASP agreed within 0.05 eV on a centre and 1 point on a share nine times in ten, but another choice of orbitals often changes a share by 10 to 60% of itself, and typically moves a centre by 0.1 eV, or by 0.3 for an early metal's d and 0.7 for a metal's p."}, "notes": ["Our DFT code projects the states on free atoms' orbitals, made orthogonal by Löwdin's method, and our own script averages over energy, so counts and shares are approximate.", "A shell's centre is the mean energy of the middle 80% of its filled states, over all its element's atoms, and its marks are the means around their 10% and 90% points. Its count includes its share of the bonds, so a formally empty shell has one too.", "In our tests against measurement (in arXiv:1505.05245 and arXiv:2007.11150), r²SCAN put the d states of Zn and Cd 1.6 to 3.2 eV too high.", "Energies are from the Fermi level, and states are counted down to −12 eV, or −17 for Sc 3d and Zn 3d. A shell may have gaps between its marks, so its centre is a mean and needn't be a level. Weight in a distant band can pull a mark far out, and the centre too.", "Densities of states are of both spins, and are converged to about 5%, except beside narrow peaks and in dips. Those at the Fermi level are averaged over about 0.1 eV, so beside a steep edge they take in its tail.", "The rest of the states lies in shells that aren't named, such as most elements' outer s, or in no orbital, as between the atoms. Most metals' empty p shells aren't projected on, so their neighbours' counts and shares take in part of that weight.", "The d shell of Sc is wide enough to take in part of the neighbours' states, so its weight in the filled states and at the Fermi level can be too high."], "values": {"filled_shells": {"Sc 3d": {"electrons_per_atom": 2.0, "centre_eV": -2.33, "lower_mark_eV": -4.6, "upper_mark_eV": -0.8}, "Ni 3d": {"electrons_per_atom": 9.0, "centre_eV": -1.61, "lower_mark_eV": -2.8, "upper_mark_eV": -0.7}, "Ru 4d": {"electrons_per_atom": 7.8, "centre_eV": -1.9, "lower_mark_eV": -3.8, "upper_mark_eV": -0.5}, "Zn 3d": {"electrons_per_atom": 9.9, "centre_eV": -6.94, "lower_mark_eV": -7.1, "upper_mark_eV": -6.6}}, "states_at_the_fermi_level_per_eV_per_atom": 0.44, "mean_states_per_eV_per_atom_in_ranges_from_the_fermi_level": {"−1.5 to 0 eV": 1.35, "−0.3 to 0 eV": 0.56, "0 to 0.3 eV": 0.42, "0 to 1.5 eV": 0.36}, "shares_at_the_fermi_level_percent": {"Ru 4d": 40, "Ni 3d": 19, "Sc 3d": 15, "Zn 3d": 1, "the rest": 26}, "states_at_the_fermi_level_per_eV_per_atom_of_its_element": {"Sc 3d": 0.26, "Ni 3d": 0.32, "Ru 4d": 0.69, "Zn 3d": 0.019}}, "structure": {"cell": {"a": 3.278, "b": 4.116, "c": 4.15}, "sites": [["Sc", "1a", 0, 0, 0], ["Ni", "1d", 0.5, 0, 0.5], ["Ru", "1f", 0.5, 0.5, 0], ["Zn", "1g", 0, 0.5, 0.5]], "relaxed_in": "r²SCAN", "starting_structure": "a calculated one from the Alexandria database"}, "ground_state": {"method": "r²SCAN", "program": "our DFT code", "energy_above_hull_meV_per_atom": 36, "magnetic_order": "none"}, "notes_on_the_results": {"notes": ["Within 1.5 eV of the Fermi level the density of states, per eV and atom and averaged over about 0.1 eV, is highest (2.00) at the lower end of that range. Within 1.5 eV of the Fermi level it is lowest (0.15) at +0.75 eV."]}, "run_times": {"this_property": ["Our DFT code, r²SCAN single point with density of states (4 atoms, 891 k-points, 5,120-point k-mesh for the density of states): 35 s on 4 vCPUs (AMD EPYC)."]}}